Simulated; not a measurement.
{"formula": "CaSbO2Cl", "space_group": "Cmcm", "property": "effective masses", "method": {"name": "r²SCAN without spin–orbit coupling or phonons, as the bare bands' conductivity masses, averaged over each edge's carriers at 300 K", "program": "The DFT code and BoltzTraP2 26.3.1", "known_error": "In our tests against HSE06 with spin–orbit coupling, r²SCAN's mean masses were 8% off for the electrons of 12 semiconductors and 13% off for the holes of nine, which were mostly too light."}, "notes": ["A carrier's mass is the harmonic mean over directions.", "The distance to the next band is the least at one k-point, among the states within 0.1 eV of the edge.", "Spin–orbit coupling on its heavy atoms can change the masses markedly.", "Values are capped at 50 mₑ. A heavier mass is only rough, and the interpolation's noise can make it far too light.", "Coordinates of k are in the reciprocal axes of the conventional cell.", "The remaining notes are on the crystal's structure and ground state.", "The gap in r²SCAN is typically 20 to 30% too narrow, by our tests."], "caution": "The crystal's structure or ground state is in some doubt; see the notes after the results.", "structure": {"cell": {"a": 5.518, "b": 11.613, "c": 5.377}, "sites": [["Ca", "4c", 0, 0.1104, 0.25], ["Sb", "4c", 0, 0.4182, 0.25], ["O", "8e", 0.2683, 0, 0], ["Cl", "4c", 0, 0.758, 0.25]], "relaxed_in": "r²SCAN", "starting_structure": "a calculated one from the Open Quantum Materials Database"}, "values": {"electron_mass_mₑ": 0.82, "electron_masses_by_direction_mₑ": {"along c": 0.58, "along a": 0.91, "along b": 1.2}, "electron_density_of_states_mass_mₑ": 1.4, "effective_density_of_conduction_states_at_300_K_per_cm3": 4.3e+19, "conduction_bottom_at": "near k = (0.33, 0, 0)", "distance_to_the_next_conduction_band_eV": 0.45, "hole_mass_mₑ": 2.1, "hole_masses_by_direction_mₑ": {"along a": 0.8, "along c": 5.3, "along b": "over 50"}, "hole_density_of_states_mass_mₑ": 8.4, "effective_density_of_valence_states_at_300_K_per_cm3": 6.1e+20, "valence_top_at": "near k = (0.51, 0, 0.12)", "distance_to_the_next_valence_band_eV": 0.59}, "ground_state": {"method": "r²SCAN", "program": "dft", "energy_above_hull_meV_per_atom": 11, "magnetic_order": "none"}, "notes_on_the_results": {"notes": ["Holes, whose edge lies at a point near k = (0.51, 0, 0.12): 0.80 mₑ along a, 5.31 along c and 110 along b, with a harmonic mean of 2.07. Their density-of-states mass, with all bands and valleys, is 8.37 mₑ. At the edge's own wavevector, the next band lies 1.17 eV lower. Among the states within 0.1 eV of the edge, that vertical distance falls to about 0.59 eV.", "The remaining notes are on the crystal's structure and ground state.", "The crystal lies 11 meV per atom above another structure of this formula, one from OQMD in space group P2_1/m."]}, "run_times": {"this_property": ["r²SCAN single point with band energies, 3 runs (10 atoms, 48 k-points): from 7 s (bands at 2 k-points) to 14 s (bands at 68 k-points) on 4 vCPUs (Intel Xeon), summing to 33 s.", "r²SCAN single point with band energies, 4 runs (10 atoms, 48 k-points): from 9 s (bands at 261 k-points) to 31 s (bands at 283 k-points) on 16 vCPUs (Intel Xeon), summing to 64 s.", "BoltzTraP2, band interpolation and Boltzmann transport (10 atoms, 4 bands, 640 irreducible k-points): 32 s on 4 vCPUs (AMD EPYC).", "Together these used 21 vCPU-minutes."]}}